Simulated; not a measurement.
{"formula": "Ba5P2O2", "space_group": "Ima2", "property": "Seebeck coefficient against doping and temperature", "of": {"carriers": "holes"}, "method": {"name": "Boltzmann equation at a constant relaxation time, on r²SCAN's bands with spin–orbit coupling and without rVV10", "program": "The DFT code and BoltzTraP2 26.3.1", "known_error": "In our only tests with gaps over 1 eV in r²SCAN, on three oxides and TiCoSb, whose gaps reach 2.2 eV, it fell short of all 14 measured coefficients, typically by a third. Our checks add no k-points between the lines that a note describes, so a value can occasionally be off by several times what they show, above all where many bands cross near an edge, as in a supercell."}, "notes": ["Each mass is that of one parabolic band with as many holes and the same conductivity or Seebeck coefficient.", "The values without an axis are for grains of all orientations side by side.", "While one sign of carrier conducts, the coefficient depends on how the relaxation time changes with energy, and not on its length. The second set of values has scattering in proportion to the density of states, which in doped crystals missed measurements by more, nearly always falling short, and sometimes had the wrong sign.", "The highest power factor is sought among the dopings of 10¹⁷ to 10²¹ per cm³ that give the coefficient the carriers' own sign, and leave the Fermi level within 0.5 eV of the gap.", "Doping only moves the Fermi level in the static crystal's bands, which is crude at 10²¹ per cm³. Phonon drag and polarons are left out, and whether the crystal can be so doped or so heated isn't calculated.", "The remaining notes are on the crystal's structure and ground state.", "The gap in r²SCAN+rVV10 is typically 20 to 30% too narrow, by our tests."], "structure": {"cell": {"a": 20.496, "b": 7.504, "c": 7.192}, "sites": [["Ba", "4b", 0.25, 0.1206, 0], ["Ba", "8c", 0.0138, 0.2443, 0.1445], ["Ba", "8c", 0.1409, 0.5624, 0.9267], ["P", "8c", 0.1085, 0.5199, 0.3866], ["O", "4a", 0, 0, 0.4008], ["O", "4b", 0.25, 0.0676, 0.3553]], "relaxed_in": "r²SCAN+rVV10", "starting_structure": "a calculated one from the Alexandria database"}, "values": {"net_doping_per_cm3": [1e+18, 1e+19, 1e+20, 1e+21], "seebeck_coefficient_microvolt_per_K": {"300 K": [652, 453, 256, 67], "600 K": [714, 515, 317, 126], "900 K": [754, 559, 361, 170]}, "seebeck_coefficient_with_scattering_by_density_of_states_microvolt_per_K": {"300 K": [625, 426, 230, 59], "600 K": [693, 495, 297, 107], "900 K": [680, 533, 335, 140]}, "seebeck_coefficient_by_axis_microvolt_per_K": {"a": {"300 K": [638, 439, 240, 33], "600 K": [682, 483, 284, 80], "900 K": [712, 517, 318, 120]}, "b": {"300 K": [645, 446, 249, 69], "600 K": [733, 534, 338, 164], "900 K": [790, 597, 400, 214]}, "c": {"300 K": [679, 481, 285, 103], "600 K": [743, 545, 347, 150], "900 K": [776, 580, 382, 184]}}, "conductivity_over_relaxation_time_1e18_per_ohm_m_s": {"300 K": [0.014, 0.14, 1.4, 9.9], "600 K": [0.01, 0.1, 0.98, 7.9], "900 K": [0.0077, 0.077, 0.76, 6.5]}, "conductivity_over_relaxation_time_by_axis_1e18_per_ohm_m_s": {"a": {"300 K": [0.023, 0.23, 2.2, 13], "600 K": [0.014, 0.13, 1.3, 8.7], "900 K": [0.0088, 0.087, 0.85, 6.3]}, "b": {"300 K": [0.0065, 0.065, 0.62, 4.1], "600 K": [0.0047, 0.047, 0.46, 3.9], "900 K": [0.0041, 0.041, 0.41, 3.9]}, "c": {"300 K": [0.013, 0.13, 1.3, 12], "600 K": [0.012, 0.12, 1.2, 11], "900 K": [0.01, 0.1, 1.0, 9.5]}}, "undoped_seebeck_coefficient_microvolt_per_K": {"900 K": -571}, "undoped_seebeck_coefficient_with_scattering_by_density_of_states_microvolt_per_K": {"900 K": -797}, "undoped_seebeck_coefficient_by_axis_microvolt_per_K": {"a": {"900 K": -583}, "b": {"900 K": -684}, "c": {"900 K": -477}}, "undoped_conductivity_over_relaxation_time_1e18_per_ohm_m_s": {"900 K": 0.00085}, "undoped_conductivity_over_relaxation_time_by_axis_1e18_per_ohm_m_s": {"a": {"900 K": 0.0011}, "b": {"900 K": 0.00063}, "c": {"900 K": 0.00088}}, "undoped_carriers_of_each_sign_per_cm3": {"900 K": 2e+16}, "fermi_level_below_the_valence_band_top_eV": {"300 K": [-0.14, -0.08, -0.02, 0.07], "600 K": [-0.34, -0.22, -0.1, 0.05], "900 K": [-0.55, -0.37, -0.19, 0.01]}, "conductivity_mass_in_electron_masses": {"300 K": [2.0, 2.0, 2.0, 2.9], "600 K": [2.8, 2.8, 2.9, 3.6], "900 K": [3.7, 3.7, 3.7, 4.3]}, "seebeck_mass_in_electron_masses": {"300 K": [3.4, 3.4, 3.3, 2.3], "600 K": [2.8, 2.8, 2.7, 2.4], "900 K": [2.6, 2.6, 2.6, 2.4]}, "highest_power_factor_over_relaxation_time_1e10_W_per_m_K2_s": {"300 K": 10, "600 K": 15, "900 K": 19}, "doping_at_that_power_factor_per_cm3": {"300 K": 2e+20, "600 K": 5e+20, "900 K": 9e+20}, "seebeck_coefficient_at_that_power_factor_microvolt_per_K": {"300 K": 184, "600 K": 188, "900 K": 182}, "gap_of_these_bands_eV": 1.48}, "ground_state": {"method": "r²SCAN+rVV10", "program": "dft", "energy_above_hull_meV_per_atom": 20, "magnetic_order": "none"}, "notes_on_the_results": {"notes": ["The bands have a gap of 1.48 eV, against a gap of 1.49 eV without spin–orbit coupling.", "Within 0.3 eV of their top, the valence bands have maxima at a point near k = (0, 0.22, 0.15) (one valley), at a point near k = (1, 0.1, 0) (2 valleys, in one spin–orbit branch, 0.02 eV lower), at the zone-boundary point k = (1, 0, 0) (one valley, in one spin–orbit branch, 0.03 eV lower), at the zone-boundary point k = (1, 0, 0) (one valley, 0.12 eV lower) and further off at other points. Here k is in the reciprocal axes of the conventional cell. Valleys with a barrier of under 15 meV between them count as one. Where the coupling parts the spins, a valley that is named for a point may lie beside it. Where two bands cross, the interpolation can make the crossing look like a valley.", "The sums count the calculated bands' states within 1.2 eV of the band edges, with BoltzTraP2's limit on the Fermi function's argument (fd._FD_XMAX) set to 60. For the second set, our script finds the mean squared velocity at each energy in bins of 0.005 meV, on up to eight randomly shifted k-meshes.", "BoltzTraP2 interpolated the bands from 488 k-points that symmetry leaves distinct, and misses further points near the edges by about 1 meV. The crystal's lattice planes lie up to 10.2 Å apart, so each k-point near a band edge was put on a line of 16 across the zone, at right angles to those planes. As a check, the sums were repeated with lines of half as many, and with a Fourier series that is smoother from one line to the next, each time with other random shifts. That changes the given tables of Seebeck coefficients and conductivities by 2% or less, with a coefficient's size taken as at least 86 μV/K and at most 500.", "At 900 K and light doping, the undoped crystal's own electrons and holes shrink the second set's values. Those values then hang on the gap.", "The undoped values hang on the gap, and the coefficient above all on the assumption that electrons and holes have the same relaxation time. At 900 K they hold only for a perfect crystal, since a real one's defects can outnumber so few carriers. At 300 and 600 K so few carriers cross the gap that they aren't given."]}, "run_times": {"this_property": ["r²SCAN single point, 2 runs (18 atoms): 23 s (24 k-points) and 48 s (72 k-points) on 4 vCPUs (AMD EPYC).", "r²SCAN single point with band energies, 3 runs (18 atoms, 24 k-points): from 12 s (bands at 27 k-points) to 18 s (bands at 46 k-points) on 16 vCPUs (AMD EPYC), summing to 43 s.", "r²SCAN+SOC single point with band energies, 3 runs (18 atoms, 24 k-points): from 22 s (bands at 21 k-points) to 5.4 min (bands at 105 k-points) on 16 vCPUs, summing to 7.1 min.", "r²SCAN+SOC single point with band energies, 2 runs (18 atoms, 24 k-points): 3.5 min (bands at 183 k-points) and 7.3 min (bands at 184 k-points) on 16 vCPUs (Intel Xeon).", "BoltzTraP2, band interpolation and Boltzmann transport, 3 runs (18 atoms, 40 bands): from 20 s (267 irreducible k-points) to 35 s (488 irreducible k-points) on 4 vCPUs, summing to 77 s.", "BoltzTraP2, band interpolation and search for valleys (18 atoms, 40 bands, 127 irreducible k-points): 3 s on 4 vCPUs (AMD EPYC).", "Together these used 5.1 vCPU-hours."]}}